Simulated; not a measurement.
{"material": "β-Al₁.₅Ga₀.₅O₃/β-Al₀.₇₅Ga₁.₂₅O₃ on β-Al₁.₅Ga₀.₅O₃(010)", "family": "junctions of β-Ga₂O₃'s alloys", "design": {"substrate": "beta-Al1.5Ga0.5O3", "face": "010", "first": "beta-Al1.5Ga0.5O3", "second": "beta-Al0.75Ga1.25O3"}, "junction": "β-Al₁.₅Ga₀.₅O₃/β-Al₀.₇₅Ga₁.₂₅O₃ on β-Al₁.₅Ga₀.₅O₃(010)", "structure": "β-gallia", "substrate": "β-Al₁.₅Ga₀.₅O₃", "face": "(010)", "method": {"program": "dft", "version": "0.2.0 for most permittivities and relaxations of superlattices", "settings": "PAW at 520 eV. Each layer is relaxed in r²SCAN as a strained bulk crystal. Its band edges are those of a dielectric-dependent hybrid, which is PBE0 with its share of exact exchange set once to the inverse of the layer's electronic permittivity in r²SCAN. r²SCAN adds the shifts from a finer k-mesh and from spin–orbit coupling. The potentials at the atoms of an r²SCAN superlattice line up the two layers, whose middles are held while the interfaces relax, and the barriers are the mean of its two interfaces'."}, "check_against_measurements": {"summary": "The barrier for electrons was compared with 10 measured junctions of β-(Al,Ga)₂O₃ on β-Ga₂O₃ (Bhuiyan et al., 2020, 2021 and 2023; Wakabayashi et al., 2018), each a valence offset from photoemission plus measured gaps, with up to 52% Al, which was rounded to eighths. Its mean error was 0.07 eV in a value and 0.12 eV in a change between two junctions, but nine of the ten come from one laboratory and are uncertain by 0.15 to 0.2 eV, and four are on (100), which isn't offered here since its calculated value depends by up to 0.2 eV on where the alloy's cell is cut. The barrier for holes, on which the type of alignment rests, failed its check, and the face's effect, alloys with In or more Al, other substrates and the gaps are unchecked.", "properties": {"barrier for electrons": {"bar": "met", "least_change_taken_as_resolved": "0.2 eV"}}, "failed": {"barrier for holes": "an error in a change of 0.133 eV, against a bar of 0.06 and 0.125 for predicting no change"}}, "warnings": "An alloy is one small ordered cell, the interfaces are undoped, and the atoms don't vibrate. Whether a layer could be grown, or would relax its strain, separate or take another structure, is untested.", "definitions": "The barrier for electrons is the second layer's conduction edge less the first's, and that for holes is the first's valence edge less the second's. Of the four methods, the last is the result, and the only one that the check against measurements speaks of. The substrate only sets the lattice in the plane. Strain is positive under tension, against a lattice that in an alloy is interpolated linearly between calculated ones.", "barriers_from_the_first_layer_into_the_second_eV": {"r²SCAN": {"electrons": -0.7, "holes": 0.072}, "HSE06": {"electrons": -0.66, "holes": 0.037}, "dielectric-dependent hybrid": {"electrons": -0.759, "holes": -0.151}, "that hybrid with spin–orbit coupling": {"electrons": -0.759, "holes": -0.151}}, "calculated_alignment": "straddling (type I)", "layers": [{"material": "β-Al₁.₅Ga₀.₅O₃", "is_an_ordered_model_of_an_alloy": true, "strains_along_the_cell_vectors_in_the_plane_percent": [0.0, 0.0], "principal_strains_in_the_plane_percent": [0.0, 0.0], "strain_along_the_growth_percent": -0.4, "mean_bonds_A": {"Al–O": 1.926, "Al–O in tetrahedra": 1.77, "Ga–O in tetrahedra": 1.836}, "electronic_permittivity_r2scan": 3.15, "share_of_exact_exchange": 0.317, "orbitals_of_the_edges_r2scan": {"valence": {"O 2p": 0.98, "Al 3p": 0.01}, "conduction": {"O 2s": 0.3, "O 2p": 0.087, "Al 3s": 0.254, "Al 3p": 0.016, "Ga 4s": 0.34}}, "gap_eV": {"r²SCAN": 4.471, "HSE06": 5.606, "dielectric-dependent hybrid": 7.064, "that hybrid with spin–orbit coupling": 7.064}, "structure_before_relaxing_A": {"symbols": ["O", "O", "O", "O", "O", "O", "O", "O", "O", "O", "O", "O", "Al", "Al", "Al", "Al", "Al", "Al", "Ga", "Ga"], "cell": [[5.667, 0.0, 0.0], [-2.881247, 11.565508, 0.0], [0.0, 0.0, 2.942]], "positions": [[0.147964, 1.908309, 0.0], [2.692065, 2.000833, 0.0], [0.027321, 5.736492, 0.0], [2.758433, 5.829016, 0.0], [0.093688, 9.564675, 0.0], [2.637789, 9.657199, 0.0], [4.199056, 0.046262, 1.471], [1.534311, 3.781921, 1.471], [4.078412, 3.874445, 1.471], [-1.292659, 7.691063, 1.471], [1.251442, 7.783587, 1.471], [-1.413303, 11.519246, 1.471], [2.907938, 3.932273, 0.0], [-0.122185, 7.633235, 0.0], [1.318439, 1.850481, 1.471], [1.467315, 9.715027, 1.471], [4.245953, 1.040896, 0.0], [-1.4602, 10.524612, 0.0], [-0.019576, 4.741858, 1.471], [2.805329, 6.82365, 1.471]]}, "structure_after_relaxing_A": {"symbols": ["O", "O", "O", "O", "O", "O", "O", "O", "O", "O", "O", "O", "Al", "Al", "Al", "Al", "Al", "Al", "Ga", "Ga"], "cell": [[5.667, 0.0, 0.0], [-2.881247, 11.565508, 0.0], [0.0, 0.0, 2.930241]], "positions": [[0.162667, 1.8272, 0.0], [2.708492, 1.967221, 0.0], [0.027198, 5.819328, -0.0], [2.758555, 5.74618, 0.0], [0.077261, 9.598287, -0.0], [2.623086, 9.738308, -0.0], [4.198749, 0.071037, 1.465121], [1.543709, 3.716749, 1.465121], [4.049428, 3.843397, 1.465121], [-1.263675, 7.722111, 1.465121], [1.242045, 7.848759, 1.465121], [-1.412996, 11.494471, 1.465121], [2.879989, 3.889404, 0.0], [-0.094235, 7.676104, -0.0], [1.337631, 1.789571, 1.465121], [1.448122, 9.775937, 1.465121], [4.25369, 1.042102, -0.0], [-1.467937, 10.523406, 0.0], [-0.022983, 4.72872, 1.465121], [2.808737, 6.836788, 1.465121]]}}, {"material": "β-Al₀.₇₅Ga₁.₂₅O₃", "is_an_ordered_model_of_an_alloy": true, "strains_along_the_cell_vectors_in_the_plane_percent": [-1.24, -1.38], "principal_strains_in_the_plane_percent": [-1.44, -1.22], "strain_along_the_growth_percent": 0.16, "mean_bonds_A": {"Al–O": 1.922, "Ga–O": 1.974, "Ga–O in tetrahedra": 1.831}, "electronic_permittivity_r2scan": 3.43, "share_of_exact_exchange": 0.292, "orbitals_of_the_edges_r2scan": {"valence": {"O 2p": 0.984, "Ga 3d": 0.012}, "conduction": {"O 2s": 0.315, "O 2p": 0.052, "Al 3s": 0.128, "Ga 4s": 0.496, "Ga 4p": 0.006}}, "gap_eV": {"r²SCAN": 3.843, "HSE06": 4.982, "dielectric-dependent hybrid": 6.154, "that hybrid with spin–orbit coupling": 6.154}, "structure_before_relaxing_A": {"symbols": ["O", "O", "O", "O", "O", "O", "O", "O", "O", "O", "O", "O", "Al", "Al", "Al", "Ga", "Ga", "Ga", "Ga", "Ga"], "cell": [[5.667, 0.0, 0.0], [-2.881247, 11.565508, 0.0], [0.0, 0.0, 3.0151]], "positions": [[0.147964, 1.908309, 0.0], [2.692065, 2.000833, 0.0], [0.027321, 5.736492, 0.0], [2.758433, 5.829016, 0.0], [0.093688, 9.564675, 0.0], [2.637789, 9.657199, 0.0], [4.199056, 0.046262, 1.50755], [1.534311, 3.781921, 1.50755], [4.078412, 3.874445, 1.50755], [-1.292659, 7.691063, 1.50755], [1.251442, 7.783587, 1.50755], [-1.413303, 11.519246, 1.50755], [2.907938, 3.932273, 0.0], [-0.122185, 7.633235, 0.0], [1.318439, 1.850481, 1.50755], [1.467315, 9.715027, 1.50755], [4.245953, 1.040896, 0.0], [-1.4602, 10.524612, 0.0], [-0.019576, 4.741858, 1.50755], [2.805329, 6.82365, 1.50755]]}, "structure_after_relaxing_A": {"symbols": ["O", "O", "O", "O", "O", "O", "O", "O", "O", "O", "O", "O", "Al", "Al", "Al", "Ga", "Ga", "Ga", "Ga", "Ga"], "cell": [[5.667, 0.0, 0.0], [-2.881247, 11.565508, 0.0], [0.0, 0.0, 2.995795]], "positions": [[0.198869, 1.946135, 0.0], [2.666109, 2.037856, 0.0], [0.004401, 5.77356, 0.0], [2.765308, 5.751529, 0.0], [0.077897, 9.519881, 0.0], [2.665978, 9.621855, 0.0], [4.209661, 0.052058, 1.497897], [1.554551, 3.769578, 1.497897], [4.035349, 3.84985, 1.497897], [-1.263123, 7.665902, 1.497897], [1.209861, 7.740496, 1.497897], [-1.41824, 11.608412, 1.497897], [2.885907, 3.925912, 0.0], [-0.12513, 7.612069, 0.0], [1.341291, 1.883122, 1.497897], [1.462964, 9.707962, 1.497897], [4.261246, 1.099348, 0.0], [-1.446157, 10.560284, 0.0], [-0.035524, 4.727478, 1.497897], [2.806315, 6.801794, 1.497897]]}}], "superlattice": {"thicknesses_A": {"β-Al₀.₇₅Ga₁.₂₅O₃": 10.5, "β-Al₁.₅Ga₀.₅O₃": 10.3}, "atoms_held": [2, 5, 9, 12, 16, 19, 22, 25, 29, 32, 36, 39, 44, 47, 50, 53, 58, 61, 64, 67, 71, 74, 78, 81, 85, 88, 93, 96, 100, 103, 107, 110, 113, 116, 121, 124, 127, 130, 135, 138], "structure_before_relaxing_A": {"symbols": ["O", "O", "O", "O", "O", "O", "O", "O", "O", "O", "O", "O", "O", "O", "O", "O", "O", "O", "O", "O", "O", "O", "O", "O", "O", "O", "O", "O", "O", "O", "O", "O", "O", "O", "O", "O", "O", "O", "O", "O", "O", "O", "Al", "Al", "Al", "Al", "Al", "Al", "Al", "Al", "Al", "Al", "Ga", "Ga", "Ga", "Ga", "Ga", "Ga", "Ga", "Ga", "Ga", "Ga", "Ga", "Ga", "Ga", "Ga", "Ga", "Ga", "Ga", "Ga", "O", "O", "O", "O", "O", "O", "O", "O", "O", "O", "O", "O", "O", "O", "O", "O", "O", "O", "O", "O", "O", "O", "O", "O", "O", "O", "O", "O", "O", "O", "O", "O", "O", "O", "O", "O", "O", "O", "O", "O", "O", "O", "Al", "Al", "Al", "Al", "Al", "Al", "Al", "Al", "Al", "Al", "Al", "Al", "Al", "Al", "Al", "Al", "Al", "Al", "Al", "Al", "Al", "Ga", "Ga", "Ga", "Ga", "Ga", "Ga", "Ga"], "cell": [[5.667, 0.0, 0.0], [-2.881247, 11.565508, 0.0], [0.0, 0.0, 20.741126]], "positions": [[0.198869, 1.946135, 0.0], [0.198869, 1.946135, 2.995795], [0.198869, 1.946135, 5.99159], [0.198869, 1.946135, 8.987385], [2.666109, 2.037856, 2.995795], [2.666109, 2.037856, 5.99159], [2.666109, 2.037856, 8.987385], [0.004401, 5.77356, 0.0], [0.004401, 5.77356, 2.995795], [0.004401, 5.77356, 5.99159], [0.004401, 5.77356, 8.987385], [2.765308, 5.751529, 2.995795], [2.765308, 5.751529, 5.99159], [2.765308, 5.751529, 8.987385], [0.077897, 9.519881, 0.0], [0.077897, 9.519881, 2.995795], [0.077897, 9.519881, 5.99159], [0.077897, 9.519881, 8.987385], [2.665978, 9.621855, 2.995795], [2.665978, 9.621855, 5.99159], [2.665978, 9.621855, 8.987385], [4.209661, 0.052058, 1.497897], [4.209661, 0.052058, 4.493692], [4.209661, 0.052058, 7.489487], [1.554551, 3.769578, 1.497897], [1.554551, 3.769578, 4.493692], [1.554551, 3.769578, 7.489487], [1.554551, 3.769578, 10.485282], [4.035349, 3.84985, 1.497897], [4.035349, 3.84985, 4.493692], [4.035349, 3.84985, 7.489487], [-1.263123, 7.665902, 1.497897], [-1.263123, 7.665902, 4.493692], [-1.263123, 7.665902, 7.489487], [-1.263123, 7.665902, 10.485282], [1.209861, 7.740496, 1.497897], [1.209861, 7.740496, 4.493692], [1.209861, 7.740496, 7.489487], [1.463007, 0.042904, 1.497897], [1.463007, 0.042904, 4.493692], [1.463007, 0.042904, 7.489487], [1.463007, 0.042904, 10.485282], [2.885907, 3.925912, 0.0], [2.885907, 3.925912, 2.995795], [2.885907, 3.925912, 5.99159], [2.885907, 3.925912, 8.987385], [-0.12513, 7.612069, 2.995795], [-0.12513, 7.612069, 5.99159], [-0.12513, 7.612069, 8.987385], [1.341291, 1.883122, 1.497897], [1.341291, 1.883122, 4.493692], [1.341291, 1.883122, 7.489487], [1.462964, 9.707962, 1.497897], [1.462964, 9.707962, 4.493692], [1.462964, 9.707962, 7.489487], [1.462964, 9.707962, 10.485282], [4.261246, 1.099348, 0.0], [4.261246, 1.099348, 2.995795], [4.261246, 1.099348, 5.99159], [4.261246, 1.099348, 8.987385], [-1.446157, 10.560284, 2.995795], [-1.446157, 10.560284, 5.99159], [-1.446157, 10.560284, 8.987385], [-0.035524, 4.727478, 1.497897], [-0.035524, 4.727478, 4.493692], [-0.035524, 4.727478, 7.489487], [2.806315, 6.801794, 1.497897], [2.806315, 6.801794, 4.493692], [2.806315, 6.801794, 7.489487], [2.806315, 6.801794, 10.485282], [0.162667, 1.8272, 11.950403], [0.162667, 1.8272, 14.880644], [0.162667, 1.8272, 17.810885], [2.708492, 1.967221, 11.950403], [2.708492, 1.967221, 14.880644], [2.708492, 1.967221, 17.810885], [2.708492, 1.967221, -0.0], [0.027198, 5.819328, 11.950403], [0.027198, 5.819328, 14.880644], [0.027198, 5.819328, 17.810885], [2.758555, 5.74618, 11.950403], [2.758555, 5.74618, 14.880644], [2.758555, 5.74618, 17.810885], [2.758555, 5.74618, -0.0], [0.077261, 9.598287, 11.950403], [0.077261, 9.598287, 14.880644], [0.077261, 9.598287, 17.810885], [2.623086, 9.738308, 11.950403], [2.623086, 9.738308, 14.880644], [2.623086, 9.738308, 17.810885], [2.623086, 9.738308, -0.0], [4.198749, 0.071037, 10.485283], [4.198749, 0.071037, 13.415524], [4.198749, 0.071037, 16.345765], [4.198749, 0.071037, 19.276006], [1.543709, 3.716749, 13.415524], [1.543709, 3.716749, 16.345765], [1.543709, 3.716749, 19.276006], [4.049428, 3.843397, 10.485283], [4.049428, 3.843397, 13.415524], [4.049428, 3.843397, 16.345765], [4.049428, 3.843397, 19.276006], [-1.263675, 7.722111, 13.415524], [-1.263675, 7.722111, 16.345765], [-1.263675, 7.722111, 19.276006], [1.242045, 7.848759, 10.485283], [1.242045, 7.848759, 13.415524], [1.242045, 7.848759, 16.345765], [1.242045, 7.848759, 19.276006], [-1.412996, 11.494471, 13.415524], [-1.412996, 11.494471, 16.345765], [-1.412996, 11.494471, 19.276006], [2.879989, 3.889404, 11.950403], [2.879989, 3.889404, 14.880644], [2.879989, 3.889404, 17.810885], [-0.094235, 7.676104, 11.950403], [-0.094235, 7.676104, 14.880644], [-0.094235, 7.676104, 17.810885], [-0.094235, 7.676104, -0.0], [1.337631, 1.789571, 10.485283], [1.337631, 1.789571, 13.415524], [1.337631, 1.789571, 16.345765], [1.337631, 1.789571, 19.276006], [1.448122, 9.775937, 13.415524], [1.448122, 9.775937, 16.345765], [1.448122, 9.775937, 19.276006], [4.25369, 1.042102, 11.950403], [4.25369, 1.042102, 14.880644], [4.25369, 1.042102, 17.810885], [-1.467937, 10.523406, 11.950403], [-1.467937, 10.523406, 14.880644], [-1.467937, 10.523406, 17.810885], [-1.467937, 10.523406, -0.0], [-0.022983, 4.72872, 10.485283], [-0.022983, 4.72872, 13.415524], [-0.022983, 4.72872, 16.345765], [-0.022983, 4.72872, 19.276006], [2.808737, 6.836788, 13.415524], [2.808737, 6.836788, 16.345765], [2.808737, 6.836788, 19.276006]]}, "structure_after_relaxing_A": {"symbols": ["O", "O", "O", "O", "O", "O", "O", "O", "O", "O", "O", "O", "O", "O", "O", "O", "O", "O", "O", "O", "O", "O", "O", "O", "O", "O", "O", "O", "O", "O", "O", "O", "O", "O", "O", "O", "O", "O", "O", "O", "O", "O", "Al", "Al", "Al", "Al", "Al", "Al", "Al", "Al", "Al", "Al", "Ga", "Ga", "Ga", "Ga", "Ga", "Ga", "Ga", "Ga", "Ga", "Ga", "Ga", "Ga", "Ga", "Ga", "Ga", "Ga", "Ga", "Ga", "O", "O", "O", "O", "O", "O", "O", "O", "O", "O", "O", "O", "O", "O", "O", "O", "O", "O", "O", "O", "O", "O", "O", "O", "O", "O", "O", "O", "O", "O", "O", "O", "O", "O", "O", "O", "O", "O", "O", "O", "O", "O", "Al", "Al", "Al", "Al", "Al", "Al", "Al", "Al", "Al", "Al", "Al", "Al", "Al", "Al", "Al", "Al", "Al", "Al", "Al", "Al", "Al", "Ga", "Ga", "Ga", "Ga", "Ga", "Ga", "Ga"], "cell": [[5.667, 0.0, 0.0], [-2.881247, 11.565508, 0.0], [0.0, 0.0, 20.741126]], "positions": [[0.197158, 1.914414, 0.013994], [0.20741, 1.928049, 2.993223], [0.198869, 1.946135, 5.99159], [0.208107, 1.920578, 8.984792], [2.663207, 2.029451, 2.996475], [2.666109, 2.037856, 5.99159], [2.663145, 2.024096, 8.978407], [0.014423, 5.801686, 0.02438], [0.006571, 5.784485, 2.999892], [0.004401, 5.77356, 5.99159], [0.008409, 5.78503, 8.977264], [2.762302, 5.751498, 2.997924], [2.765308, 5.751529, 5.99159], [2.761953, 5.747799, 8.975912], [0.054588, 9.577071, -0.025118], [0.082776, 9.52587, 3.000065], [0.077897, 9.519881, 5.99159], [0.087667, 9.532455, 8.980947], [2.667721, 9.627093, 2.991469], [2.665978, 9.621855, 5.99159], [2.662083, 9.638412, 8.990688], [4.198597, 0.055561, 1.510917], [4.209661, 0.052058, 4.493692], [4.210565, 0.055118, 7.489736], [1.551036, 3.758691, 1.503657], [1.554551, 3.769578, 4.493692], [1.552844, 3.766564, 7.490063], [1.549529, 3.743364, 10.479732], [4.03886, 3.850507, 1.51228], [4.035349, 3.84985, 4.493692], [4.036978, 3.84635, 7.484882], [-1.265663, 7.692626, 1.507103], [-1.263123, 7.665902, 4.493692], [-1.264121, 7.672276, 7.485168], [-1.265563, 7.696122, 10.462146], [1.217891, 7.768626, 1.489482], [1.209861, 7.740496, 4.493692], [1.211352, 7.743736, 7.487028], [1.456703, -0.010277, 1.440394], [1.463007, 0.042904, 4.493692], [1.466058, 0.03845, 7.490009], [1.465406, -0.016212, 10.528938], [2.879823, 3.91473, 0.025503], [2.881741, 3.921994, 2.997683], [2.885907, 3.925912, 5.99159], [2.881752, 3.916046, 8.975395], [-0.123994, 7.627102, 3.003114], [-0.12513, 7.612069, 5.99159], [-0.117572, 7.628103, 8.974333], [1.344413, 1.849622, 1.496585], [1.341291, 1.883122, 4.493692], [1.342942, 1.875551, 7.487491], [1.477569, 9.727421, 1.479144], [1.462964, 9.707962, 4.493692], [1.463735, 9.714753, 7.488864], [1.472385, 9.745954, 10.496886], [4.258161, 1.071241, -0.003868], [4.261982, 1.101326, 3.001234], [4.261246, 1.099348, 5.99159], [4.261566, 1.095518, 8.991925], [-1.441992, 10.565967, 2.984698], [-1.446157, 10.560284, 5.99159], [-1.441666, 10.560659, 8.99143], [-0.031983, 4.731437, 1.507806], [-0.035524, 4.727478, 4.493692], [-0.035824, 4.727678, 7.48661], [2.810068, 6.811415, 1.511107], [2.806315, 6.801794, 4.493692], [2.80715, 6.805586, 7.483606], [2.810599, 6.81239, 10.459572], [0.16222, 1.864789, 11.95143], [0.162667, 1.8272, 14.880644], [0.160903, 1.838188, 17.812566], [2.709716, 1.988819, 11.944796], [2.708492, 1.967221, 14.880644], [2.709638, 1.974641, 17.817275], [2.665633, 2.017937, 0.021106], [0.016232, 5.80092, 11.94105], [0.027198, 5.819328, 14.880644], [0.024631, 5.813323, 17.814912], [2.762613, 5.745263, 11.942939], [2.758555, 5.74618, 14.880644], [2.760355, 5.750284, 17.81399], [2.759541, 5.75254, 0.022048], [0.057796, 9.577572, 11.988801], [0.077261, 9.598287, 14.880644], [0.072133, 9.591658, 17.81099], [2.662724, 9.711313, 12.012508], [2.623086, 9.738308, 14.880644], [2.628561, 9.728075, 17.802481], [2.658505, 9.717456, -0.050089], [4.206693, 0.090682, 10.516482], [4.201839, 0.074996, 13.412208], [4.198749, 0.071037, 16.345765], [4.196535, 0.03835, 19.22952], [1.546344, 3.722763, 13.420524], [1.543709, 3.716749, 16.345765], [1.54724, 3.738156, 19.269313], [4.041603, 3.845585, 10.455539], [4.048796, 3.840865, 13.41222], [4.049428, 3.843397, 16.345765], [4.043815, 3.847052, 19.29192], [-1.262964, 7.703819, 13.416685], [-1.263675, 7.722111, 16.345765], [-1.263042, 7.698024, 19.28445], [1.219846, 7.771731, 10.479265], [1.238077, 7.839101, 13.418877], [1.242045, 7.848759, 16.345765], [1.236472, 7.835413, 19.280366], [-1.407599, 11.512884, 13.42615], [-1.412996, 11.494471, 16.345765], [-1.415303, 11.519968, 19.276274], [2.883371, 3.901767, 11.940568], [2.879989, 3.889404, 14.880644], [2.879616, 3.899472, 17.816367], [-0.107892, 7.652263, 11.943784], [-0.094235, 7.676104, 14.880644], [-0.100345, 7.667118, 17.814616], [-0.113308, 7.652816, 0.021166], [1.341378, 1.838746, 10.484398], [1.338833, 1.804768, 13.418627], [1.337631, 1.789571, 16.345765], [1.34283, 1.817975, 19.271827], [1.443093, 9.768081, 13.431168], [1.448122, 9.775937, 16.345765], [1.444685, 9.751449, 19.259417], [4.257796, 1.074855, 11.966609], [4.25369, 1.042102, 14.880644], [4.253873, 1.051491, 17.799973], [-1.455112, 10.537851, 11.968693], [-1.467937, 10.523406, 14.880644], [-1.468837, 10.528315, 17.816209], [-1.455635, 10.542918, -0.004033], [-0.02939, 4.725959, 10.463203], [-0.024271, 4.727296, 13.415435], [-0.022983, 4.72872, 16.345765], [-0.027873, 4.729646, 19.287919], [2.804572, 6.83334, 13.411678], [2.808737, 6.836788, 16.345765], [2.803553, 6.831318, 19.287901]]}}, "run_times": ["r²SCAN relaxation of a strained layer in the DFT code, 2 runs (20 atoms): 22 to 65 s each on 16 vCPUs (AMD EPYC, Intel Xeon).", "r²SCAN bands and permittivity of a strained layer in the DFT code, 2 runs (20 atoms): 74 to 105 s each on 16 vCPUs (AMD EPYC).", "r²SCAN, HSE06, dielectric-dependent hybrid and spin–orbit levels of a strained layer in the DFT code, 2 runs (20 atoms): 65 to 122 s each on 16 vCPUs (AMD EPYC).", "r²SCAN relaxation of the superlattice (140 atoms): 119 s on 16 vCPUs (Intel Xeon)."]}